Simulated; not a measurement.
{"series": "Loss of X from AlMeX2 as a radical, in the gas", "what_changes": "the ligand X", "about": "These values are gathered from the members' own records, and the series may have further members that aren't given here. A pair of members is compared in the methods that have both. The methods disagree on it if two put it in opposite orders, each by more than any stated margin, and it's otherwise too close to tell if one is within that margin. Signs are counted likewise. A percentage is null where the mean size is within the margin. Agreement between methods doesn't show that they're right.", "quantities": [{"quantity": "the reaction's enthalpy at 298 K, in kJ/mol", "methods_and_checks": ["Single points, in Gaussian bases, on PBE0-D3(BJ) structures, with shared vibrational and spin–orbit terms. CCSD(T) is in a triple-zeta basis, with MP2's correction to quadruple zeta. A member may never have been made. The check that follows covers only the members that are marked as within it. On 36 measured main-group bond enthalpies (nearly all to H, halogens or alkyls, and none of them to Ga or In), ωB97M-V is off by a mean of 10 kJ/mol (3.1%), and passes the marks that were set beforehand."], "members": [{"member": "AlH2Me (X = H)", "ωB97M-V": 361.4, "PBE0-D3(BJ)": 334.2, "r²SCAN-D4": 338.2, "ωB97M(2)": 357.4, "CCSD(T)": 356.1}, {"member": "AlMeF2 (X = F)", "ωB97M-V": 662.8, "PBE0-D3(BJ)": 634.1, "r²SCAN-D4": 646.7, "ωB97M(2)": 656.1, "CCSD(T)": 663.9}, {"member": "AlMeCl2 (X = Cl)", "ωB97M-V": 503.8, "PBE0-D3(BJ)": 483.7, "r²SCAN-D4": 488.6, "ωB97M(2)": 496.5, "CCSD(T)": 493.6}, {"member": "AlMe(NH2)2 (X = NH2, amido)", "ωB97M-V": 460.2, "PBE0-D3(BJ)": 430.5, "r²SCAN-D4": 425.7, "ωB97M(2)": 454.4, "CCSD(T)": 449.8}, {"member": "AlMe(NMe2)2 (X = NMe2, dimethylamido)", "ωB97M-V": 391.1, "PBE0-D3(BJ)": 359.5, "r²SCAN-D4": 349.9, "ωB97M(2)": 387.2, "CCSD(T)": 386.2}, {"member": "AlMe(OH)2 (X = OH, hydroxo)", "ωB97M-V": 545.3, "PBE0-D3(BJ)": 516.3, "r²SCAN-D4": 520.2, "ωB97M(2)": 542.0, "CCSD(T)": 543.2}, {"member": "AlMe(OMe)2 (X = OMe, methoxo)", "ωB97M-V": 481.1, "PBE0-D3(BJ)": 448.5, "r²SCAN-D4": 448.1, "ωB97M(2)": 480.0, "CCSD(T)": 485.6}], "agreement": {"margin": 4.0, "all methods": {"on_each_member's_sign": {"agree": 7, "disagree": 0}, "on_each_pair's_order": {"agree": 21, "disagree": 0}}, "PBE0-D3(BJ) against ωB97M-V": {"on_each_member's_sign": {"agree": 7, "disagree": 0}, "on_each_pair's_order": {"agree": 21, "disagree": 0}, "mean_difference": -28.4, "mean_absolute_difference_as_percent_of_the_mean_size": 5.8, "mean_absolute_difference_in_changes_between_members_as_percent_of_their_mean_size": 3.8}, "r²SCAN-D4 against ωB97M-V": {"on_each_member's_sign": {"agree": 7, "disagree": 0}, "on_each_pair's_order": {"agree": 21, "disagree": 0}, "mean_difference": -26.9, "mean_absolute_difference_as_percent_of_the_mean_size": 5.5, "mean_absolute_difference_in_changes_between_members_as_percent_of_their_mean_size": 9.9}, "ωB97M(2) against ωB97M-V": {"on_each_member's_sign": {"agree": 7, "disagree": 0}, "on_each_pair's_order": {"agree": 21, "disagree": 0}, "mean_difference": -4.59, "mean_absolute_difference_as_percent_of_the_mean_size": 0.9, "mean_absolute_difference_in_changes_between_members_as_percent_of_their_mean_size": 2.2}, "CCSD(T) against ωB97M-V": {"on_each_member's_sign": {"agree": 7, "disagree": 0}, "on_each_pair's_order": {"agree": 21, "disagree": 0}, "mean_difference": -3.9, "mean_absolute_difference_as_percent_of_the_mean_size": 1.1, "mean_absolute_difference_in_changes_between_members_as_percent_of_their_mean_size": 5.6}}}, {"quantity": "the length of the bond that breaks, in Å", "methods_and_checks": ["Relaxed in PBE0-D3(BJ), in the DFT code. On 33 measured gas-phase bond lengths, PBE0-D3(BJ) is off by a mean of 0.009 Å (0.5%), and passes the marks that were set beforehand."], "members": [{"member": "AlH2Me (X = H)", "PBE0-D3(BJ)": 1.589}, {"member": "AlMeF2 (X = F)", "PBE0-D3(BJ)": 1.644}, {"member": "AlMeCl2 (X = Cl)", "PBE0-D3(BJ)": 2.09}, {"member": "AlMe(NH2)2 (X = NH2, amido)", "PBE0-D3(BJ)": 1.774}, {"member": "AlMe(NMe2)2 (X = NMe2, dimethylamido)", "PBE0-D3(BJ)": 1.782}, {"member": "AlMe(OH)2 (X = OH, hydroxo)", "PBE0-D3(BJ)": 1.699}, {"member": "AlMe(OMe)2 (X = OMe, methoxo)", "PBE0-D3(BJ)": 1.69}]}]}